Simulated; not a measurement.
{"formula": "Ni3Sb", "space_group": "Pm-3m", "property": "Bader charges", "method": {"name": "r²SCAN, with Bader's analysis of the density", "program": "our DFT code", "known_error": "In our tests on over 100 crystals, our DFT code's and VASP's mean charges of an element differed by 0.01 e in the median, and by about 0.3 e at most, in perchlorates, where our DFT code's match a calculation with all the electrons."}, "notes": ["A Bader charge is not an oxidation state: in a salt it's usually smaller, and in an alloy it also counts how the atoms share the space.", "Our own script averages the atoms' charges, and gives any maximum of the density on a bond between two like atoms of a non-metal or metalloid to those atoms.", "Electrons between the atoms, as in an electride, count as an atom's unless the density has a maximum there.", "The values leave out spin–orbit coupling."], "caution": "The crystal's structure or ground state is in some doubt; see the notes after the results.", "structure": {"cell": {"a": 3.693}, "sites": [["Ni", "3c", 0, 0.5, 0.5], ["Sb", "1a", 0, 0, 0]], "relaxed_in": "r²SCAN", "starting_structure": "a calculated one from the Open Quantum Materials Database"}, "values": {"mean_charges_e": {"Ni": -0.1, "Sb": 0.3}, "mean_basin_volumes_Å3": {"Ni": 11.3, "Sb": 16.3}}, "ground_state": {"method": "r²SCAN", "program": "our DFT code", "energy_above_hull_meV_per_atom": 40, "magnetic_order": "ferromagnetic", "kind_of_order_is_decided_in_this_method": false}, "notes_on_the_results": {"notes": ["The remaining notes are on the crystal's structure and ground state.", "Another structure of this formula, one built by analogy with a form of Pt₃Sb, in space group I4/mmm, lies 19 meV per atom below the crystal.", "Another structure of this formula, a measured one (COD 1537947) in space group Pmmn, lies 12 meV per atom below the crystal.", "The magnetic order is undecided, since the lowest states are too close to rank with confidence. DFT often gives a metal weak moments that the real one lacks, so this one's may not be real."]}, "run_times": {"this_property": ["Our DFT code, r²SCAN single point with Bader charges (4 atoms, 4,394 k-points, spin-polarised): 86 s on 4 vCPUs (Intel Xeon)."]}}